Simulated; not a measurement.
{"formula": "V2RhGe", "space_group": "P2_1/m", "property": "magnetocrystalline anisotropy and orbital moments", "method": {"name": "r²SCAN with spin–orbit coupling, in the projected form, by second variation, summed by tetrahedra, without the spins' canting", "program": "dft", "known_error": "On 20 ferromagnetic metals in our tests, given their measured structures and orders, it had the measured easy direction for 16 and the anisotropy constant within a factor of two for 10, but another order can reverse its sign. r²SCAN has no unique form for spins that can tilt. On 60 random magnets with small cells, in the DFT code but with smearing, older PAW data and coarser k-meshes, the spin–orbit part in its multicollinear form, which we trust less, differed from the projected form's by a median of 21%, and had the other sign for 6."}, "notes": ["The anisotropy is for 0 K, and includes the dipolar energy. We haven't tested the orbital moments against measurements.", "The remaining notes are on the crystal's structure and ground state.", "r²SCAN can give a metal moments that are too large, or that the real one lacks, and can choose the wrong order."], "values": {"anisotropy_constant_MJ_per_m3": 0.21, "anisotropy_energy_meV_per_magnetic_atom": 0.036, "easy_axis": "[−0.05 0 1]", "hard_axis": "[1 0 0.42]", "direction_is_clear_of_the_k_point_error": true, "spin_magnetisation_T": 0.1, "orbital_moments_μB": {"spins along [−0.05 0 1]": {"V1": -0.013, "V2": -0.004, "Rh": 0.022}, "spins along b": {"V1": -0.008, "V2": -0.008, "Rh": 0.011}}}, "structure": {"cell": {"a": 5.188, "b": 4.329, "c": 5.301, "beta": 113.08}, "sites": [["V", "2e", 0.1356, 0.25, 0.3591], ["V", "2e", 0.6354, 0.25, 0.3539], ["Rh", "2e", 0.1584, 0.25, 0.8597], ["Ge", "2e", 0.6557, 0.25, 0.8469]], "relaxed_in": "r²SCAN", "starting_structure": "a calculated one from the Alexandria database"}, "ground_state": {"method": "r²SCAN", "program": "dft", "energy_above_hull_meV_per_atom": 49, "magnetic_order": "ferrimagnetic"}, "notes_on_the_results": {"notes": ["In the calculated order, spins are opposed in all of the V1–V2 pairs at 2.58 Å and in all at 2.60 Å. An element's sites are numbered as they come in the structure. The real crystal's pattern can be another.", "Spin–orbit coupling is added to the collinear state by second variation. In r²SCAN the spin moments within atomic spheres are V1 −1.07, V2 1.38, Rh 0.08 μB.", "The easiest direction is [−0.05 0 1]. Spins along b cost 0.0359 meV per magnetic atom more, and along [1 0 0.42], the hardest, 0.1148. The barrier between the first two is K = 0.210 MJ/m³, to within about 0.040 from the k-points and how they are summed.", "In meV per magnetic atom, the energy along b less that along [−0.05 0 1] is made of +0.0303 from spin–orbit coupling in second variation with smearing, +0.0025 from removing the smearing and +0.0031 from the dipolar fields between the atoms (without a sample's shape). Half the change in each element's spin–orbit energy is V −0.0004, Rh +0.0302, Ge −0.0035. That splits what two elements cause together equally between them, and would add up to the first part if second order were exact.", "Orbital moments are means over a site's atoms, projected on orthogonalised (Löwdin) atomic orbitals, in second variation, and positive where parallel to the atom's spin.", "The anisotropy field 2|K|/M would be 5.1 T and the hardness 4.98, but no field, magnetic hardness or energy product is given as a value where μ₀M is under 0.2 T.", "The dipolar part is summed over the spin density of the run without spin–orbit coupling. It leaves out each atom's field on itself, taking an atom to be all the points that lie nearest to it. With touching spheres as the atoms, it would be +0.0034 meV per magnetic atom, in place of +0.0031.", "In its projected form, r²SCAN sees the spin density only along the direction that is being tested, so a tilt of the spins away from that direction has no exchange field. Symmetry lets the spins cant when they lie along some of these directions. The projected form leaves out the energy of that canting, which can exceed the whole anisotropy, and reverse its sign.", "The finest k-mesh has 2,800 points. The directions' energies are summed on it by tetrahedra, which have no smearing but converge more slowly with the k-mesh. The density, the spin and orbital moments and the elements' shares have a Gaussian smearing of 0.1 eV. The PAW data and the cutoff, of 495 eV, are the defaults of the DFT code."]}, "run_times": {"this_property": ["r²SCAN single point (8 atoms, 350 k-points, spin-polarised): 22 s on 4 vCPUs (Intel Xeon).", "NumPy and SciPy, dipolar sum over the spin density: 3 s on 4 vCPUs (Intel Xeon).", "r²SCAN single point with force-theorem magnetic anisotropy, continued from the converged state (8 atoms, 350 k-points, 2,800-point k-mesh for the non-self-consistent bands, spin-polarised): 4.8 min on 4 vCPUs (Intel Xeon).", "Together these used 21 vCPU-minutes."]}}